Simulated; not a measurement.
{"formula": "Gd3BiO7", "space_group": "P-1", "property": "infrared spectrum", "method": {"name": "r²SCAN, from the harmonic vibrations at Γ and the Born charges, with those charges from Berry phases, and with the electronic permittivity in HSE06", "program": "dft", "known_error": "In our tests of r²SCAN on 200 measured infrared and Raman lines of 41 crystals, half of the frequencies were within 1.6% and nine in ten within 7%, soft ones worst, but no intensity was compared with a measurement; none of those tests was on a magnet."}, "notes": ["By symmetry, the optical modes are 30Ag, seen in Raman spectra alone; and 33Au, seen in infrared spectra alone.", "The lines are at their harmonic, transverse frequencies. Stability away from Γ wasn't calculated. Intensities are areas, averaged over directions and for a mole of the formula as it's written. A relative one has the largest as 100, and is null where symmetry forbids the line. Only the main shares of the kinetic energy are given. A line with no motion named may still stretch bonds.", "The values leave out spin–orbit coupling.", "The remaining notes are on the crystal's structure and ground state.", "The gap in r²SCAN is typically 20 to 30% too narrow, by our tests.", "r²SCAN can choose the wrong magnetic order, or give one to a crystal that really has none."], "caution": "Some of these results are doubtful; see the notes after them.", "structure": {"cell": {"a": 6.574, "b": 6.569, "c": 7.738, "alpha": 73.08, "beta": 89.76, "gamma": 81.45}, "sites": [["Gd", "2i", 0.2626, 0.479, 0.3856], ["Gd", "2i", 0.2689, 0.4638, 0.8824], ["Gd", "2i", 0.4617, 0.9953, 0.252], ["Bi", "1a", 0, 0, 0], ["Bi", "1b", 0, 0, 0.5], ["O", "2i", 0.0691, 0.6571, 0.6189], ["O", "2i", 0.0745, 0.6729, 0.039], ["O", "2i", 0.1161, 0.9063, 0.2742], ["O", "2i", 0.294, 0.0714, 0.514], ["O", "2i", 0.2974, 0.0744, 0.9521], ["O", "2i", 0.4427, 0.354, 0.1672], ["O", "2i", 0.4532, 0.3631, 0.6545]], "relaxed_in": "r²SCAN", "starting_structure": "a guess, made by putting other elements into another crystal's structure, and relaxing or resizing it with learned potentials"}, "values": {"infrared_active_lines": 33, "strongest_line_cm-1": 285, "its_intensity_km_per_mol": 1468, "total_intensity_km_per_mol": 8846, "highest_polar_longitudinal_frequency_cm-1": 648, "lines": [{"frequency_cm-1": 71, "symmetry": "Au", "relative_intensity": 4, "raman_active": false, "kinetic_energy": "Gd 54%, Bi 33%"}, {"frequency_cm-1": 84, "symmetry": "Au", "relative_intensity": 2, "raman_active": false, "kinetic_energy": "Gd 72%, Bi 23%"}, {"frequency_cm-1": 84, "symmetry": "Ag", "relative_intensity": null, "raman_active": true, "kinetic_energy": "Gd 98%"}, {"frequency_cm-1": 88, "symmetry": "Ag", "relative_intensity": null, "raman_active": true, "kinetic_energy": "Gd 96%"}, {"frequency_cm-1": 97, "symmetry": "Au", "relative_intensity": 0, "raman_active": false, "kinetic_energy": "Gd 51%, Bi 36%"}, {"frequency_cm-1": 105, "symmetry": "Au", "relative_intensity": 4, "raman_active": false, "kinetic_energy": "Gd 76%, Bi 18%"}, {"frequency_cm-1": 106, "symmetry": "Au", "relative_intensity": 0, "raman_active": false, "kinetic_energy": "Gd 82%"}, {"frequency_cm-1": 113, "symmetry": "Ag", "relative_intensity": null, "raman_active": true, "kinetic_energy": "Gd 96%"}, {"frequency_cm-1": 117, "symmetry": "Ag", "relative_intensity": null, "raman_active": true, "kinetic_energy": "Gd 94%"}, {"frequency_cm-1": 122, "symmetry": "Au", "relative_intensity": 2, "raman_active": false, "kinetic_energy": "Bi 61%, Gd 21%, O 18%"}, {"frequency_cm-1": 123, "symmetry": "Ag", "relative_intensity": null, "raman_active": true, "kinetic_energy": "Gd 95%"}, {"frequency_cm-1": 132, "symmetry": "Ag", "relative_intensity": null, "raman_active": true, "kinetic_energy": "Gd 85%, O 15%"}, {"frequency_cm-1": 136, "symmetry": "Au", "relative_intensity": 5, "raman_active": false, "kinetic_energy": "Gd 42%, Bi 41%, O 17%"}, {"frequency_cm-1": 142, "symmetry": "Au", "relative_intensity": 4, "raman_active": false, "kinetic_energy": "Bi 46%, Gd 40%"}, {"frequency_cm-1": 153, "symmetry": "Ag", "relative_intensity": null, "raman_active": true, "kinetic_energy": "Gd 54%, O 46%"}, {"frequency_cm-1": 154, "symmetry": "Au", "relative_intensity": 4, "raman_active": false, "kinetic_energy": "Gd 65%, Bi 24%"}, {"frequency_cm-1": 168, "symmetry": "Ag", "relative_intensity": null, "raman_active": true, "kinetic_energy": "Gd 63%, O 37%"}, {"frequency_cm-1": 170, "symmetry": "Au", "relative_intensity": 2, "raman_active": false, "kinetic_energy": "Bi 76%"}, {"frequency_cm-1": 173, "symmetry": "Ag", "relative_intensity": null, "raman_active": true, "kinetic_energy": "Gd 93%"}, {"frequency_cm-1": 179, "symmetry": "Au", "relative_intensity": 9, "raman_active": false, "kinetic_energy": "Gd 75%"}, {"frequency_cm-1": 189, "symmetry": "Au", "relative_intensity": 22, "raman_active": false, "kinetic_energy": "Gd 58%, Bi 23%, O 19%"}, {"frequency_cm-1": 195, "symmetry": "Ag", "relative_intensity": null, "raman_active": true, "kinetic_energy": "Gd 85%, O 15%"}, {"frequency_cm-1": 213, "symmetry": "Ag", "relative_intensity": null, "raman_active": true, "kinetic_energy": "O 95%"}, {"frequency_cm-1": 223, "symmetry": "Au", "relative_intensity": 35, "raman_active": false, "kinetic_energy": "O 68%, Gd 19%"}, {"frequency_cm-1": 236, "symmetry": "Au", "relative_intensity": 31, "raman_active": false, "kinetic_energy": "O 81%"}, {"frequency_cm-1": 239, "symmetry": "Ag", "relative_intensity": null, "raman_active": true, "kinetic_energy": "O 90%"}, {"frequency_cm-1": 249, "symmetry": "Ag", "relative_intensity": null, "raman_active": true, "kinetic_energy": "O 90%"}, {"frequency_cm-1": 258, "symmetry": "Au", "relative_intensity": 27, "raman_active": false, "kinetic_energy": "O 90%"}, {"frequency_cm-1": 270, "symmetry": "Au", "relative_intensity": 8, "raman_active": false, "kinetic_energy": "O 89%"}, {"frequency_cm-1": 279, "symmetry": "Ag", "relative_intensity": null, "raman_active": true, "kinetic_energy": "O 99%"}, {"frequency_cm-1": 285, "symmetry": "Au", "relative_intensity": 100, "raman_active": false, "kinetic_energy": "O 89%"}, {"frequency_cm-1": 292, "symmetry": "Au", "relative_intensity": 34, "raman_active": false, "kinetic_energy": "O 92%"}, {"frequency_cm-1": 299, "symmetry": "Au", "relative_intensity": 41, "raman_active": false, "kinetic_energy": "O 75%, Bi 20%"}, {"frequency_cm-1": 311, "symmetry": "Ag", "relative_intensity": null, "raman_active": true, "kinetic_energy": "O 98%"}, {"frequency_cm-1": 325, "symmetry": "Au", "relative_intensity": 50, "raman_active": false, "kinetic_energy": "O 83%"}, {"frequency_cm-1": 326, "symmetry": "Ag", "relative_intensity": null, "raman_active": true, "kinetic_energy": "O 98%"}, {"frequency_cm-1": 334, "symmetry": "Au", "relative_intensity": 4, "raman_active": false, "kinetic_energy": "O 96%"}, {"frequency_cm-1": 336, "symmetry": "Ag", "relative_intensity": null, "raman_active": true, "kinetic_energy": "O 99%"}, {"frequency_cm-1": 338, "symmetry": "Au", "relative_intensity": 4, "raman_active": false, "kinetic_energy": "O 98%"}, {"frequency_cm-1": 345, "symmetry": "Ag", "relative_intensity": null, "raman_active": true, "kinetic_energy": "O 99%"}, {"frequency_cm-1": 359, "symmetry": "Ag", "relative_intensity": null, "raman_active": true, "kinetic_energy": "O 98%"}, {"frequency_cm-1": 362, "symmetry": "Au", "relative_intensity": 51, "raman_active": false, "kinetic_energy": "O 94%"}, {"frequency_cm-1": 369, "symmetry": "Ag", "relative_intensity": null, "raman_active": true, "kinetic_energy": "O 99%"}, {"frequency_cm-1": 371, "symmetry": "Au", "relative_intensity": 24, "raman_active": false, "kinetic_energy": "O 92%"}, {"frequency_cm-1": 395, "symmetry": "Ag", "relative_intensity": null, "raman_active": true, "kinetic_energy": "O 98%"}, {"frequency_cm-1": 413, "symmetry": "Au", "relative_intensity": 20, "raman_active": false, "kinetic_energy": "O 96%"}, {"frequency_cm-1": 415, "symmetry": "Ag", "relative_intensity": null, "raman_active": true, "kinetic_energy": "O 99%"}, {"frequency_cm-1": 420, "symmetry": "Au", "relative_intensity": 25, "raman_active": false, "kinetic_energy": "O 98%"}, {"frequency_cm-1": 423, "symmetry": "Ag", "relative_intensity": null, "raman_active": true, "kinetic_energy": "O 99%"}, {"frequency_cm-1": 470, "symmetry": "Ag", "relative_intensity": null, "raman_active": true, "kinetic_energy": "O 99%"}, {"frequency_cm-1": 473, "symmetry": "Au", "relative_intensity": 9, "raman_active": false, "kinetic_energy": "O 93%"}, {"frequency_cm-1": 502, "symmetry": "Au", "relative_intensity": 13, "raman_active": false, "kinetic_energy": "O 96%", "motion": "stretches Bi–O"}, {"frequency_cm-1": 504, "symmetry": "Ag", "relative_intensity": null, "raman_active": true, "kinetic_energy": "O 99%"}, {"frequency_cm-1": 529, "symmetry": "Au", "relative_intensity": 13, "raman_active": false, "kinetic_energy": "O 98%"}, {"frequency_cm-1": 540, "symmetry": "Ag", "relative_intensity": null, "raman_active": true, "kinetic_energy": "O 99%"}, {"frequency_cm-1": 552, "symmetry": "Au", "relative_intensity": 12, "raman_active": false, "kinetic_energy": "O 96%", "motion": "stretches Bi–O"}, {"frequency_cm-1": 571, "symmetry": "Ag", "relative_intensity": null, "raman_active": true, "kinetic_energy": "O 100%", "motion": "stretches Bi–O"}, {"frequency_cm-1": 583, "symmetry": "Au", "relative_intensity": 16, "raman_active": false, "kinetic_energy": "O 96%", "motion": "stretches Bi–O"}, {"frequency_cm-1": 599, "symmetry": "Au", "relative_intensity": 18, "raman_active": false, "kinetic_energy": "O 97%", "motion": "stretches Bi–O"}, {"frequency_cm-1": 610, "symmetry": "Ag", "relative_intensity": null, "raman_active": true, "kinetic_energy": "O 100%", "motion": "stretches Bi–O"}, {"frequency_cm-1": 613, "symmetry": "Au", "relative_intensity": 10, "raman_active": false, "kinetic_energy": "O 97%", "motion": "stretches Bi–O"}, {"frequency_cm-1": 643, "symmetry": "Ag", "relative_intensity": null, "raman_active": true, "kinetic_energy": "O 100%", "motion": "stretches Bi–O"}, {"frequency_cm-1": 666, "symmetry": "Ag", "relative_intensity": null, "raman_active": true, "kinetic_energy": "O 100%", "motion": "stretches Bi–O"}]}, "ground_state": {"method": "r²SCAN", "program": "dft", "energy_above_hull_meV_per_atom": 0, "magnetic_order": "antiferromagnetic", "kind_of_order_is_decided_in_this_method": false}, "notes_on_the_results": {"notes": ["The field's k-mesh was a little too coarse. So HSE06's response is corrected by half of the change that PBEsol shows from that mesh to a converged one, since HSE06's electronic permittivity changed by about that share in our tests. Uncorrected, the mean electronic permittivity is 4.27. In our tests HSE06's electronic permittivity was 5% below the measured one in MnO, and 7 to 25% below PBEsol+U's in four oxides.", "The Born charges, as means over directions and each element's atoms, are 3.99 for Gd, 4.81 for Bi and −2.40 for O.", "The remaining notes are on the crystal's structure and ground state.", "An estimate puts this formula's other structure higher. It rests on a stored DFT result in the DFT code's r²SCAN+rVV10, shifted by a fit to the scale of the DFT code's r²SCAN. Only the shift depends on a structure that a learned potential relaxed.", "The magnetic order is undecided, since the lowest states are too close to rank with confidence."]}, "run_times": {"this_property": ["r²SCAN finite-difference Γ-point phonons with their ground state (22 atoms, 48 k-points, spin-polarised): 60 min on 16 vCPUs (AMD EPYC).", "r²SCAN single point with Berry-phase polarisation, 68 runs (22 atoms, 100 k-points, spin-polarised): 2.1 to 72 min each on 16 vCPUs, summing to 5.9 h.", "r²SCAN single point with Berry-phase polarisation, with its SCF unconverged, 2 runs (22 atoms, 100 k-points, spin-polarised): 61 to 80 min each on 16 vCPUs (AMD EPYC).", "HSE06 single point (22 atoms, 18 k-points, spin-polarised): 4.9 min on 16 vCPUs (AMD EPYC).", "HSE06 DFPT permittivity and Born charges with their ground state (22 atoms, 18 k-points, spin-polarised): 15 min on 32 vCPUs (AMD EPYC).", "PBEsol single point (22 atoms, 36 k-points, spin-polarised): 74 s on 4 vCPUs (AMD EPYC).", "PBEsol single point (22 atoms, 140 k-points, spin-polarised): 79 s on 16 vCPUs (AMD EPYC).", "PBEsol single point with band energies, 3 runs (22 atoms, 140 k-points, spin-polarised): from 1.8 min (bands at 15 k-points) to 3.2 min (bands at 145 k-points) on 16 vCPUs (AMD EPYC), summing to 7.3 min.", "PBEsol DFPT permittivity and Born charges with their ground state, 2 runs (22 atoms, spin-polarised): 2.3 min (18 k-points) and 9.6 min (75 k-points, 144-point k-mesh for the field's response in a reduced basis) on 16 vCPUs (AMD EPYC).", "Together these used 163 vCPU-hours."]}}